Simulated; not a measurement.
{"formula": "Ba4HfTi3O12", "space_group": "I4mm", "property": "orbital make-up of the electronic states", "method": {"name": "r²SCAN, with Löwdin's projections of the states", "program": "our DFT code", "known_error": "In our tests on 61 crystals, our DFT code and VASP agreed within 0.05 eV on a centre and 1 point on a share nine times in ten, but another choice of orbitals often changes a share by 10 to 60% of itself, and typically moves a centre by 0.1 eV, or by 0.3 for an early metal's d and 0.7 for a metal's p."}, "notes": ["Our DFT code projects the states on free atoms' orbitals, made orthogonal by Löwdin's method, and our own script averages over energy, so counts and shares are approximate.", "A shell's centre is the mean energy of the middle 80% of its filled states, over all its element's atoms, and its marks are the means around their 10% and 90% points. Its count includes its share of the bonds, so a formally empty shell has one too.", "What a shell has below the lowest energy that is counted, as in the 2s bands of N, O and F, is left out, so its count can be short.", "Energies are from the valence-band top, and states are counted down to −12 eV, or −17 for Ba 5p. A shell may have gaps between its marks, so its centre is a mean and needn't be a level. Weight in a distant band can pull a mark far out, and the centre too.", "The shares of the highest filled and the lowest empty state are means over any states that are degenerate with them. Those within 0.3 eV can differ, since a flatter band nearby can outweigh that state.", "The rest of the states lies in shells that aren't named, such as most elements' outer s, or in no orbital, as between the atoms. Most metals' empty p shells aren't projected on, so their neighbours' counts and shares take in part of that weight.", "The empty d shell of Ba is projected on for the shares, and not for the counts.", "The d shell of Ba is wide enough to take in part of the neighbours' states, so its weight in the filled states can be too high.", "These states are calculated without spin–orbit coupling, which would split Ba 5p and Hf 5d.", "The remaining notes are on the crystal's structure and ground state.", "The gap in r²SCAN is typically 20 to 30% too narrow, by our tests."], "structure": {"cell": {"a": 8.061, "c": 8.185}, "sites": [["Ba", "8c", 0.2493, 0.2493, 0], ["Hf", "2a", 0, 0, 0.2527], ["Ti", "2a", 0, 0, 0.7507], ["Ti", "4b", 0, 0.5, 0.2377], ["O", "2a", 0, 0, 0.0001], ["O", "2a", 0, 0, 0.5129], ["O", "4b", 0, 0.5, 0.0154], ["O", "8d", 0.2496, 0, 0.7557], ["O", "8d", 0.2574, 0, 0.2584]], "relaxed_in": "r²SCAN", "starting_structure": "an ordered model of a disordered alloy, made by putting other elements into a structure from the Materials Project or the Crystallography Open Database and relaxing it with the learned potential PET-OMat"}, "values": {"filled_shells": {"Ba 5p": {"electrons_per_atom": 5.9, "centre_eV": -10.29, "lower_mark_eV": -10.7, "upper_mark_eV": -8.6}, "Hf 5d": {"electrons_per_atom": 1.8, "centre_eV": -3.13, "lower_mark_eV": -6.0, "upper_mark_eV": -1.7}, "Ti 3d": {"electrons_per_atom": 2.0, "centre_eV": -2.94, "lower_mark_eV": -4.0, "upper_mark_eV": -1.6}, "O 2p": {"electrons_per_atom": 5.1, "centre_eV": -2.04, "lower_mark_eV": -3.8, "upper_mark_eV": -0.6}}, "shares_within_0.3_eV_of_the_valence_band_top_percent": {"O 2p": 97, "Ba 5d": 2, "the rest": 1}, "shares_within_0.3_eV_of_the_conduction_band_bottom_percent": {"Ti 3d": 84, "Hf 5d": 8, "O 2p": 5, "Ba 5d": 3, "the rest": 1}, "shares_of_the_highest_filled_state_percent": {"O 2p": 99, "the rest": 1}, "shares_of_the_lowest_empty_state_percent": {"Ti 3d": 85, "Hf 5d": 9, "Ba 5d": 5, "O 2p": 1}}, "ground_state": {"method": "r²SCAN", "program": "our DFT code", "energy_above_hull_meV_per_atom": 8, "magnetic_order": "none"}, "notes_on_the_results": {"notes": ["The highest energy at which Ba 5p holds most of the states is −9.92 eV, and the next band begins 5.30 eV above that."]}, "run_times": {"this_property": ["Our DFT code, r²SCAN single point with density of states, 2 runs (20 atoms, 5×5×5 k-mesh, 10×10×10 k-mesh for the density of states): 49 to 70 s each on 16 vCPUs.", "Of these, the runs added for the analysis of the shells (methods run: r²SCAN) used 19 vCPU-minutes.", "Of these, the runs added for the analysis of the band edges (methods run: r²SCAN) used 13 vCPU-minutes.", "A calculation may also rest on runs that weren't added for it."]}}